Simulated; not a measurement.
{"formula": "SrAgSF", "space_group": "P4/nmm", "property": "point defect", "of": {"defect": "F on S's site"}, "method": {"name": "r²SCAN supercell at one k-point, searched from several starting structures in PBEsol, corrected for its size, and set against HSE06's band edges", "program": "VASP 6.6.1, with our DFT code for the band edges and the permittivity, and pydefect 0.10.1 for the correction", "known_error": "This sort of defect wasn't checked systematically, but donors' levels deeper than 0.1 eV were 0.4 eV from measured ones on average, and anion vacancies' 0.6 eV; formation energies were 0.5 eV off for Schottky and Frenkel pairs, nearly all in halides, and a like calculation of neutral oxygen vacancies was 0.8 eV off."}, "notes": ["Charges from +1 to −1 were calculated, in a supercell of 64 atoms whose images lie 11.5 Å apart. There, at one mean-value k-point, away from Γ, VASP relaxed 13 defect structures with PBEsol, and then, with r²SCAN, the best at each charge that the defect held. A relaxation stops, often at its first step in the second functional, once it is predicted to gain under 4 meV more in the first or 8 meV in the second, and that gain is counted. One that runs out of steps may have up to 50 meV left. The size correction (after Kumagai and Oba) uses a static permittivity of 11 to 26 by axis.", "Only the nearest neighbours are listed, so longer bonds may be left out.", "The remaining notes are on the crystal's structure and ground state.", "r²SCAN puts Cu's and Ag's filled d levels too high, so such a compound's gap is typically 0.6 to 1.1 eV too narrow, and can close."], "caution": "Some of these results are doubtful; see the notes after them.", "structure": {"origin_choice": 2, "cell": {"a": 4.066, "c": 9.117}, "sites": [["Ag", "2a", 0.75, 0.25, 0], ["Sr", "2c", 0.25, 0.25, 0.345], ["S", "2c", 0.25, 0.25, 0.8067], ["F", "2b", 0.75, 0.25, 0.5]], "relaxed_in": "r²SCAN", "starting_structure": "a calculated one from the Materials Project"}, "values": {"stable_charges": null, "transition_levels": null, "formation_energy_with_fermi_level_at_valence_band_top_eV": null, "formation_energy_with_fermi_level_in_mid_gap_eV": null}, "ground_state": {"method": "r²SCAN", "program": "our DFT code", "energy_above_hull_meV_per_atom": 0, "magnetic_order": "none"}, "notes_on_the_results": {"notes": ["The band edges are HSE06's, by our DFT code, 2.3 eV apart. Aligned by the mean electrostatic potential, HSE06's valence-band top lies 0.47 eV below r²SCAN's, and its conduction-band bottom 0.16 eV above r²SCAN's, whose gap is 1.69 eV with the supercell's settings. Unless it is said below, a deep level stays put while those edges move, so its depth changes by that edge's shift.", "The defect's levels aren't settled, since at a charge of 0 the whole cell rearranged. Started from the same rearrangement, the perfect supercell falls by 0.35 eV in PBEsol, so at the search's rough settings the crystal itself isn't stable.", "The study goes on without counting those runs of the defect, so none of the numbers below is settled. Started from the distortion around one of the defect's states, the perfect supercell falls by 0.35 eV in PBEsol, and each state's energy may hold a gain of that kind. As the Fermi level rises through the gap, the defect's charge goes from +1 to −1. (+1/−1) lies 1.58 eV above the valence-band top and 0.74 eV below the conduction-band bottom. It takes more than one electron at once (negative U), and there the charge 0 lies 0.15 eV higher.", "At a charge of +1, it has 3 Sr at 2.58 to 3.37 Å, 3 F at 2.84 to 3.09 Å and 2 Ag at 2.98 to 3.13 Å, where S had 4 Ag at 2.69 Å and 4 Sr at 3.19 Å (of which 2 Ag are now 3.22 to 3.69 Å away and 1 Sr is now 3.39 Å away), and lies 0.7 Å off the site, and 4 Ag atoms have moved 0.7 Å off their sites. At a charge of −1, it has 4 F at 2.62 to 2.73 Å and 5 Sr at 2.63 to 2.91 Å, where S had 4 Ag at 2.69 Å and 4 Sr at 3.19 Å (of which 4 Ag are now 3.45 to 3.54 Å away), and lies 1.3 Å off the site.", "Formation energy, not settled: 1.56 eV with the Fermi level in mid-gap (0.40 eV at the valence-band top and 1.24 eV at the conduction-band bottom), under the conditions of growth that favour the defect most, with chemical potentials, counted from the elements at 0 K, of −4.02 eV for F and −0.37 eV for S, in equilibrium with elemental Ag and solid SrF₂ from the Materials Project. Under the conditions that favour it least, it costs 0.30 eV more.", "At a charge of −1 the defect can capture a hole from the valence-band top, which frees 1.43 eV. Its luminescence isn't settled, since its levels aren't, so these numbers are only for information. The atoms then move, by 4.4 amu^½ Å in mass-weighted distance, and give 0.64 eV to phonons, so the emission peaks at 0.79 eV. Of that relaxation, 0.27 eV is the correction for the cell's size, mostly for the ions' polarisation beyond it. The motion and its forces are only those within the cell. By the forces that set off that motion, the phonons' mean energy is 22 meV, and so the Huang–Rhys factor is 28. That makes the band 0.28 eV wide at half its height in the cold, and 0.44 eV at 300 K. The two states' parabolas cross 0.24 eV up, which is the classical barrier to capture without light. Any error in HSE06's gap passes into these energies. This capture is at the level (0/−1), 1.43 eV above the valence-band top and 0.89 eV below the conduction-band bottom. That isn't among the levels above, since the state at a charge of 0 misses being stable by 0.15 eV where it comes nearest. In that state, with one unpaired electron, it has 5 Sr at 2.69 to 3.22 Å and 4 F at 2.74 to 2.86 Å, where S had 4 Ag at 2.69 Å and 4 Sr at 3.19 Å (of which 4 Ag are now 3.38 to 3.50 Å away), and lies 1.0 Å off the site.", "At a charge of 0 at least one starting structure didn't settle, or rearranged the whole cell, and is left out. Not every starting structure settled in the search for a distortion that traps an electron at a charge of +1, so a lower state at a charge of 0 may have been missed.", "These further numbers aren't settled. Another state at a charge of 0 isn't counted, since the whole cell rearranged. If it is counted, then by r²SCAN's own states, at +1, 0 and −1, (+1/0) lies 0.90 eV below the conduction-band bottom, and (0/−1) lies 0.57 eV below the conduction-band bottom. A rearranged cell's energy may include the 0.35 eV that the perfect supercell gains too. At a charge of 0 the search for a trapped electron found one that is bound by 1.16 eV, but without the electron that structure relaxes in PBEsol to 0.27 eV below the counted one at +1. The distortion that traps the electron costs 0.57 eV, so that its light would peak at 0.59 eV.", "Another form of this crystal is 3 meV per atom lower, so this one may be unstable to a distortion that this supercell can't hold."]}, "run_times": {"this_property": ["Our DFT code, r²SCAN single point (8 atoms, 64 k-points): 5 s on 4 vCPUs (AMD EPYC).", "Our DFT code, HSE06 single point (8 atoms, 64 k-points): 16 s on 16 vCPUs (AMD EPYC).", "Our DFT code, r²SCAN single point with band energies (8 atoms, 128 k-points, bands at 4 k-points): 7 s on 4 vCPUs (AMD EPYC).", "Our DFT code, r²SCAN DFPT Γ-point phonons, permittivity and Born charges with their ground state (8 atoms, 100 k-points, further k-points of its own for the field's response): 27 s on 16 vCPUs (AMD EPYC).", "Our DFT code, r²SCAN DFPT Γ-point phonons with their ground state (8 atoms, 384 k-points): 41 s on 16 vCPUs (AMD EPYC).", "pydefect, finite-size charge corrections, 18 runs: 2 to 4 s each on 4 vCPUs (AMD EPYC), summing to 51 s.", "Its runs, timed or not, include those on the perfect crystal, and any on an element, but not those behind its hull of competing phases."]}}